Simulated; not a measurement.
{"formula": "CaBe(PO4)F", "space_group": "P2_1/c", "property": "phonon spectrum", "method": {"name": "harmonic phonons by finite displacements in r²SCAN", "program": "The DFT code for the forces and phonopy 4.13 for the interpolation, with our own scripts for the force constants and sums", "known_error": "In our tests of r²SCAN on insulators without moments, the highest optical frequency at Γ, without any longitudinal shift, was typically 1.3% from the measured one (91 crystals) and the entropy at 298 K 1.2% (62), with nine in ten within about 6 and 4%, but one soft polar mode was 30% too low."}, "notes": ["The force constants are from frozen waves at 8 distinct wavevectors, on a superlattice that is at least 9 Å across.", "The LO–TO splitting is from Born charges and ε∞ found by perturbation theory with r²SCAN.", "The optical frequencies at Γ are without the shift of the longitudinal modes.", "On a superlattice under 10 Å across the displacements may be off by 5% or more, since it has few of the long waves on which they rest.", "The sums over the modes are given whether or not the crystal survives to each temperature, and leave out anharmonicity and thermal expansion.", "An instability between the calculated wavevectors could be missed, as could a weak one to a uniform strain.", "The Debye temperature is that of a Debye spectrum with the same mean frequency, and can lie far from the usual one, which rests on the sound waves.", "The dispersion's lines are in the reciprocal axes of the conventional cell, and run from Γ up to the wave that doubles the primitive cell. A point with * is interpolated, which is least sure for the lowest branches, and can make a real mode imaginary. At ζ = 0 the longitudinal modes have their shift for that direction. On a superlattice under 10 Å across, a low mode with * can be off by half or more, as one was in our test of HfVGe. Only the lowest and the highest modes are listed, and … stands for the rest.", "Wavevectors q are in the reciprocal axes of the conventional cell.", "The remaining notes are on the crystal's structure and ground state.", "The gap in r²SCAN is typically 20 to 30% too narrow, by our tests."], "structure": {"cell": {"a": 4.741, "b": 7.668, "c": 9.728, "beta": 91.18}, "sites": [["Ca", "4e", 0.0041, 0.1113, 0.1704], ["Be", "4e", 0.4552, 0.0864, 0.6618], ["P", "4e", 0.4757, 0.7293, 0.5813], ["O", "4e", 0.2464, 0.601, 0.5395], ["O", "4e", 0.3179, 0.1546, 0.8067], ["O", "4e", 0.3394, 0.6079, 0.1464], ["O", "4e", 0.348, 0.2178, 0.5434], ["F", "4e", 0.2158, 0.5937, 0.8255]], "relaxed_in": "r²SCAN", "starting_structure": "a calculated one from the Materials Project"}, "values": {"has_imaginary_modes": false, "highest_frequency_cm-1": 1191, "optical_frequencies_at_gamma_cm-1": [120, 124, 133, 141, 141, 145, 162, 165, 167, 171, 177, 187, 194, 201, 202, 205, 209, 209, 217, 220, 222, 228, 228, 237, 242, 244, 250, 252, 261, 267, 271, 278, 280, 297, 298, 303, 305, 330, 331, 338, 341, 363, 407, 415, 421, 445, 450, 450, 458, 479, 512, 516, 517, 539, 542, 549, 556, 564, 566, 573, 586, 592, 612, 617, 625, 725, 735, 749, 753, 767, 769, 785, 793, 801, 821, 842, 868, 971, 973, 998, 1003, 1013, 1024, 1026, 1029, 1038, 1075, 1085, 1093, 1111, 1125, 1143, 1152], "highest_longitudinal_frequency_at_gamma_cm-1": 1190, "frequencies_at_zone_boundary_cm-1": {"q = (0, 0, 1/2)": [73, 73, 79, 79, 124, 124, 127, 127, 155, 155, 167, 167, 186, 186, 191, 191, 200, 200, 214, 214, 216, 216, 221, 221, 230, 230, 242, 242, 246, 246, 251, 251, 270, 270, 288, 288, 292, 292, 308, 308, 325, 325, 336, 336, 400, 400, 410, 410, 453, 453, 462, 462, 474, 474, 518, 518, 552, 552, 562, 562, 572, 572, 581, 581, 605, 605, 630, 630, 733, 733, 758, 758, 769, 769, 799, 799, 810, 810, 860, 860, 973, 973, 1005, 1005, 1022, 1022, 1035, 1035, 1064, 1064, 1105, 1105, 1134, 1134, 1150, 1150], "q = (0, 1/2, 0)": [80, 80, 98, 98, 121, 121, 144, 144, 151, 151, 159, 159, 165, 165, 190, 190, 204, 204, 208, 208, 214, 214, 220, 220, 229, 229, 233, 233, 254, 254, 263, 263, 271, 271, 285, 285, 296, 296, 314, 314, 333, 333, 349, 349, 373, 373, 424, 424, 433, 433, 456, 456, 507, 507, 524, 524, 540, 540, 548, 548, 568, 568, 583, 583, 607, 607, 619, 619, 731, 731, 750, 750, 768, 768, 810, 810, 813, 813, 857, 857, 980, 980, 988, 988, 1026, 1026, 1031, 1031, 1064, 1064, 1107, 1107, 1133, 1133, 1162, 1162], "q = (0, 1/2, 1/2)": [90, 90, 116, 116, 117, 117, 124, 124, 132, 132, 171, 171, 178, 178, 192, 192, 206, 206, 207, 207, 220, 220, 225, 225, 235, 235, 235, 235, 252, 252, 253, 253, 265, 265, 276, 276, 306, 306, 308, 308, 333, 333, 348, 348, 374, 374, 412, 412, 436, 436, 478, 478, 490, 490, 494, 494, 555, 555, 560, 560, 577, 577, 583, 583, 608, 608, 617, 617, 726, 726, 756, 756, 768, 768, 808, 808, 812, 812, 856, 856, 981, 981, 984, 984, 1025, 1025, 1039, 1039, 1063, 1063, 1102, 1102, 1137, 1137, 1159, 1159], "q = (1/2, 1/2, 1/2)": [101, 101, 122, 122, 133, 133, 151, 151, 155, 155, 169, 169, 174, 174, 178, 178, 189, 189, 190, 190, 212, 212, 213, 213, 228, 228, 236, 236, 246, 246, 254, 254, 257, 257, 270, 270, 301, 301, 310, 310, 330, 330, 344, 344, 367, 367, 408, 408, 436, 436, 469, 469, 482, 482, 490, 490, 551, 551, 562, 562, 580, 580, 584, 584, 607, 607, 616, 616, 731, 731, 746, 746, 786, 786, 798, 798, 850, 850, 864, 864, 979, 979, 989, 989, 1028, 1028, 1029, 1029, 1054, 1054, 1093, 1093, 1118, 1118, 1162, 1162], "q = (1/2, 1/2, 0)": [102, 102, 116, 116, 128, 128, 147, 147, 157, 157, 165, 165, 172, 172, 178, 178, 184, 184, 196, 196, 209, 209, 220, 220, 228, 228, 234, 234, 241, 241, 256, 256, 258, 258, 276, 276, 304, 304, 310, 310, 330, 330, 341, 341, 367, 367, 422, 422, 431, 431, 449, 449, 498, 498, 515, 515, 543, 543, 549, 549, 569, 569, 584, 584, 605, 605, 620, 620, 734, 734, 746, 746, 785, 785, 802, 802, 842, 842, 868, 868, 979, 979, 991, 991, 1023, 1023, 1031, 1031, 1049, 1049, 1102, 1102, 1108, 1108, 1166, 1166], "q = (1/2, 0, 0)": [104, 108, 118, 124, 124, 132, 133, 134, 153, 158, 169, 171, 172, 174, 177, 184, 187, 191, 192, 194, 197, 212, 217, 221, 221, 229, 233, 236, 249, 251, 258, 259, 263, 272, 277, 279, 283, 303, 307, 316, 323, 326, 340, 344, 357, 404, 412, 418, 436, 442, 447, 451, 469, 510, 513, 522, 542, 543, 543, 560, 568, 568, 575, 594, 594, 607, 609, 634, 722, 734, 749, 751, 778, 791, 800, 801, 826, 851, 863, 875, 974, 975, 994, 999, 1012, 1020, 1021, 1034, 1034, 1075, 1082, 1109, 1110, 1119, 1140, 1191], "q = (1/2, 0, 1/2)": [111, 111, 127, 127, 131, 131, 143, 143, 155, 155, 163, 163, 168, 168, 180, 180, 187, 187, 201, 201, 211, 211, 220, 220, 227, 227, 233, 233, 247, 247, 254, 254, 264, 264, 277, 277, 294, 294, 305, 305, 323, 323, 335, 335, 392, 392, 404, 404, 442, 442, 460, 460, 466, 466, 514, 514, 547, 547, 564, 564, 572, 572, 583, 583, 599, 599, 630, 630, 732, 732, 741, 741, 783, 783, 805, 805, 839, 839, 870, 870, 974, 974, 994, 994, 1018, 1018, 1035, 1035, 1049, 1049, 1094, 1094, 1118, 1118, 1165, 1165]}, "dispersion_cm-1": {"(ζ, 0, 0)": {"ζ = 0": [0, 0, 0, 120, 124, 133, 141, 143, 145, 162, 165, 167, 171, 177, 187, 194, 201, "…", 1093, 1125, 1143, 1152, 1190], "ζ = 1/4*": [61, 65, 107, 122, 126, 128, 133, 135, 151, 155, 167, 172, 175, 177, 178, "…", 1106, 1122, 1128, 1141, 1190], "ζ = 1/2": [104, 108, 118, 124, 124, 132, 133, 134, 153, 158, 169, 171, 172, 174, 177, "…", 1109, 1110, 1119, 1140, 1191]}, "(0, ζ, 0)": {"ζ = 0": [0, 0, 0, 120, 124, 138, 141, 141, 147, 162, 165, 167, 171, 177, 187, 194, 202, "…", 1111, 1125, 1139, 1143, 1177], "ζ = 1/4*": [41, 53, 83, 109, 114, 131, 138, 144, 149, 152, 154, 169, 174, 179, 184, "…", 1112, 1117, 1140, 1150, 1173], "ζ = 1/2": [80, 80, 98, 98, 121, 121, 144, 144, 151, 151, 159, 159, 165, 165, 190, 190, 204, 204, 208, 208, 214, 214, 220, 220, 229, 229, 233, 233, 254, 254, "…", 1031, 1031, 1064, 1064, 1107, 1107, 1133, 1133, 1162, 1162]}, "(0, 0, ζ)": {"ζ = 0": [0, 0, 0, 120, 124, 133, 141, 145, 146, 162, 166, 167, 171, 177, 187, 194, 201, "…", 1111, 1125, 1143, 1148, 1152], "ζ = 1/4*": [35, 42, 68, 109, 114, 127, 132, 143, 145, 162, 164, 171, 178, 183, 187, "…", 1109, 1128, 1140, 1149, 1151], "ζ = 1/2": [73, 73, 79, 79, 124, 124, 127, 127, 155, 155, 167, 167, 186, 186, 191, 191, 200, 200, 213, 213, 216, 216, 221, 221, 230, 230, 242, 242, 246, 246, "…", 1035, 1035, 1064, 1064, 1105, 1105, 1134, 1134, 1150, 1150]}}, "density_of_states": {"bin_width_cm-1": 100, "percent_of_modes": [2, 17, 20, 9, 9, 11, 4, 8, 5, 4, 8, 5]}, "mean_frequency_cm-1": 503, "mean_frequency_by_element_cm-1": {"Ca": 207, "Be": 700, "P": 654, "O": 540, "F": 304}, "debye_temperature_of_the_mean_frequency_K": 965, "widest_gap_cm-1": 96, "branch_groups": [{"branches": 68, "range_cm-1": [0, 634], "kinetic_energy_percent": {"O": 51, "Ca": 18, "F": 17}}, {"branches": 4, "range_cm-1": [722, 761], "kinetic_energy_percent": {"Be": 70, "O": 23}}, {"branches": 8, "range_cm-1": [767, 875], "kinetic_energy_percent": {"Be": 68, "O": 24}}, {"branches": 16, "range_cm-1": [971, 1191], "kinetic_energy_percent": {"O": 65, "P": 30}}], "zero_point_energy_meV_per_atom": 93.6, "vibrational_free_energy_meV_per_atom": {"50 K": 94, "100 K": 93, "200 K": 86, "298 K": 74, "600 K": 6, "1000 K": -136}, "vibrational_entropy_J_per_K_mol_atoms": {"50 K": 0.6, "100 K": 3.0, "200 K": 9.2, "298 K": 14.7, "600 K": 28.0, "1000 K": 39.5}, "isochoric_heat_capacity_J_per_K_mol_atoms": {"50 K": 1.6, "100 K": 5.9, "200 K": 12.0, "298 K": 15.9, "600 K": 21.5, "1000 K": 23.5}, "isochoric_specific_heat_at_298_K_J_per_g_K": 0.781, "mean_on_site_force_constant_N_per_m": {"Ca": 118, "Be": 284, "P": 1046, "O": 373, "F": 131}, "rms_displacement_along_one_axis_at_298_K_Å": {"Ca": 0.082, "Be": 0.078, "P": 0.064, "O": 0.085, "F": 0.095}, "rms_displacement_along_one_axis_at_0_K_Å": {"Ca": 0.048, "Be": 0.058, "P": 0.039, "O": 0.056, "F": 0.061}, "rms_displacement_by_axis_at_298_K_Å": {"Ca": {"a": 0.082, "b": 0.084, "c": 0.08}, "Be": {"a": 0.083, "b": 0.078, "c": 0.075}, "P": {"a": 0.07, "b": 0.063, "c": 0.059}, "O": {"a": 0.088, "b": 0.085, "c": 0.082}, "F": {"a": 0.079, "b": 0.109, "c": 0.095}}}, "ground_state": {"method": "r²SCAN", "program": "dft", "energy_above_hull_meV_per_atom": 0, "magnetic_order": "none"}, "notes_on_the_results": {"notes": ["The zone's boundary is listed only where a wave doubles the cell. The softest mode there has 40% of its kinetic energy on O, 27% on Ca, 18% on P and 11% on F, and moves the atoms mostly along a."]}, "run_times": {"this_property": ["r²SCAN single point (32 atoms, 32 k-points): 21 s on 4 vCPUs (AMD EPYC).", "r²SCAN single point, 218 runs: from 9 s (32 atoms, 32 k-points) to 25 s (64 atoms, 16 k-points) on 16 vCPUs (AMD EPYC), summing to 60 min.", "r²SCAN DFPT permittivity and Born charges with their ground state (32 atoms, 36 k-points, further k-points of its own for the field's response): 18 s on 16 vCPUs (AMD EPYC).", "phonopy, phonon spectrum and thermal properties from given force constants (32 atoms): 24 s on 4 vCPUs (Intel Xeon).", "phonopy, phonon density of states from given force constants (32 atoms): 6 s on 4 vCPUs (Intel Xeon).", "phonopy, phonon dispersion from given force constants (32 atoms): 2 s on 4 vCPUs (Intel Xeon).", "Together these used 16 vCPU-hours."]}}